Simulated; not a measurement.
{"formula": "TiVF6", "space_group": "R-3", "property": "phonon spectrum", "method": {"name": "harmonic phonons by finite displacements in r²SCAN+U", "program": "The DFT code for the forces and phonopy 4.13 for the interpolation, with our own scripts for the force constants and sums", "known_error": "In our tests of r²SCAN on magnetic insulators, mostly with a U, the highest optical frequency at Γ, without any longitudinal shift, was typically 1% from the measured one and at worst 35% (17 crystals), and the entropy, which lacks the spins' part, up to 22% too low (4)."}, "notes": ["The force constants are from frozen waves at 4 distinct wavevectors, on a superlattice that is at least 10 Å across.", "The LO–TO splitting is from Born charges and ε∞ found by perturbation theory with PBEsol+U, on the crystal as relaxed in PBEsol+U, with a U of 2.4 eV on V, so the longitudinal modes and the highest frequency are less sure than the rest.", "The optical frequencies at Γ are without the shift of the longitudinal modes.", "The sums over the modes are given whether or not the crystal survives to each temperature, and leave out anharmonicity, thermal expansion and the spins' part.", "An instability between the calculated wavevectors could be missed, as could a weak one to a uniform strain.", "The Debye temperature is that of a Debye spectrum with the same mean frequency, and can lie far from the usual one, which rests on the sound waves.", "The dispersion's lines are in the reciprocal axes of the conventional cell, and run from Γ up to the wave that doubles the primitive cell. A point with * is interpolated, which is least sure for the lowest branches, and can make a real mode imaginary. At ζ = 0 the longitudinal modes have their shift for that direction.", "Wavevectors q are in the reciprocal axes of the conventional cell.", "The remaining notes are on the crystal's structure and ground state.", "In our tests on five chlorides and bromides, the gap in r²SCAN with a U was up to 1.5 eV too narrow. We have tested no fluoride, whose gap may be several eV too narrow.", "r²SCAN+U can choose the wrong magnetic order, or give one to a crystal that really has none."], "values": {"has_imaginary_modes": false, "highest_frequency_cm-1": 632, "optical_frequencies_at_gamma_cm-1": [83, 83, 145, 183, 183, 191, 249, 249, 260, 274, 284, 284, 372, 372, 375, 504, 504, 539, 542, 542, 543], "highest_longitudinal_frequency_at_gamma_cm-1": 632, "frequencies_at_zone_boundary_cm-1": {"q = (0, 1/2, 1)": [76, 78, 96, 131, 140, 165, 167, 172, 198, 211, 236, 237, 248, 249, 286, 395, 395, 424, 508, 522, 537, 548, 549, 567], "q = (1/2, 0, 1/2)": [95, 106, 117, 127, 137, 149, 168, 197, 216, 218, 244, 266, 299, 309, 310, 315, 333, 341, 514, 516, 550, 553, 554, 617], "q = (0, 0, 3/2)": [112, 112, 120, 120, 137, 144, 192, 197, 197, 236, 236, 240, 308, 308, 312, 312, 333, 335, 514, 514, 552, 552, 552, 621]}, "dispersion_cm-1": {"(ζ, 0, 0)": {"ζ = 0": [0, 0, 0, 83, 83, 145, 183, 183, 191, 249, 260, 260, 275, 284, 284, 372, 375, 379, 504, 504, 539, 542, 543, 629], "ζ = 3/8*": [65, 89, 102, 120, 130, 158, 170, 186, 203, 232, 250, 266, 271, 286, 299, 333, 366, 368, 512, 514, 547, 550, 552, 613], "ζ = 3/4*": [79, 96, 112, 130, 133, 160, 168, 192, 203, 225, 236, 250, 270, 295, 312, 324, 339, 400, 512, 513, 545, 549, 557, 606], "ζ = 9/8*": [84, 86, 105, 121, 124, 163, 181, 187, 197, 237, 239, 248, 280, 284, 300, 334, 362, 369, 511, 513, 547, 549, 552, 616], "ζ = 3/2": [76, 78, 96, 131, 140, 165, 167, 172, 198, 211, 236, 237, 248, 249, 286, 395, 395, 424, 508, 522, 537, 548, 549, 567]}, "(ζ, ζ, 0)": {"ζ = 0": [0, 0, 0, 83, 83, 145, 183, 183, 191, 249, 260, 260, 275, 284, 284, 372, 375, 379, 504, 504, 539, 542, 543, 629], "ζ = 1/6*": [52, 71, 76, 107, 119, 159, 176, 185, 196, 238, 258, 267, 270, 292, 305, 335, 342, 389, 510, 512, 546, 547, 550, 618], "ζ = 1/4*": [75, 101, 108, 124, 127, 157, 176, 181, 195, 236, 243, 260, 264, 296, 311, 319, 343, 400, 513, 514, 547, 550, 555, 604], "ζ = 1/3*": [96, 103, 113, 128, 143, 150, 169, 178, 196, 222, 240, 253, 256, 275, 286, 354, 370, 411, 511, 515, 544, 551, 560, 585], "ζ = 1/2": [76, 78, 96, 131, 140, 165, 167, 172, 198, 211, 236, 237, 248, 249, 286, 395, 395, 424, 508, 522, 537, 548, 549, 567]}, "(0, 0, ζ)": {"ζ = 0": [0, 0, 0, 83, 83, 145, 183, 183, 191, 249, 249, 273, 275, 284, 284, 372, 372, 376, 504, 504, 539, 542, 542, 632], "ζ = 3/8*": [35, 35, 38, 93, 93, 150, 184, 184, 190, 248, 248, 268, 282, 284, 284, 366, 366, 373, 506, 506, 541, 544, 544, 630], "ζ = 3/4*": [68, 68, 76, 112, 112, 161, 184, 187, 187, 246, 246, 259, 286, 286, 297, 351, 351, 364, 509, 509, 546, 547, 547, 627], "ζ = 9/8*": [96, 96, 111, 123, 123, 161, 186, 193, 193, 240, 240, 247, 294, 294, 315, 330, 330, 350, 513, 513, 550, 550, 550, 623], "ζ = 3/2": [112, 112, 120, 120, 137, 144, 192, 197, 197, 236, 236, 240, 308, 308, 312, 312, 333, 335, 514, 514, 552, 552, 552, 621]}}, "density_of_states": {"bin_width_cm-1": 40, "percent_of_modes": [0, 3, 10, 11, 12, 8, 12, 7, 5, 6, 2, 0, 8, 12, 2, 2]}, "mean_frequency_cm-1": 299, "mean_frequency_by_element_cm-1": {"Ti": 363, "V": 274, "F": 293}, "debye_temperature_of_the_mean_frequency_K": 574, "widest_gap_cm-1": 80, "branch_groups": [{"branches": 18, "range_cm-1": [0, 424], "kinetic_energy_percent": {"F": 73, "V": 16, "Ti": 11}}, {"branches": 2, "range_cm-1": [504, 522], "kinetic_energy_percent": {"F": 96}}, {"branches": 4, "range_cm-1": [537, 632], "kinetic_energy_percent": {"F": 73, "Ti": 26}}], "zero_point_energy_meV_per_atom": 55.6, "vibrational_free_energy_meV_per_atom": {"50 K": 55, "100 K": 54, "200 K": 43, "298 K": 23, "600 K": -74, "1000 K": -260}, "vibrational_entropy_J_per_K_mol_atoms": {"50 K": 1.5, "100 K": 5.9, "200 K": 15.1, "298 K": 22.6, "600 K": 38.2, "1000 K": 50.6}, "isochoric_heat_capacity_J_per_K_mol_atoms": {"50 K": 3.5, "100 K": 9.6, "200 K": 17.0, "298 K": 20.5, "600 K": 23.6, "1000 K": 24.5}, "isochoric_specific_heat_at_298_K_J_per_g_K": 0.77, "mean_on_site_force_constant_N_per_m": {"Ti": 463, "V": 264, "F": 127}, "rms_displacement_along_one_axis_at_298_K_Å": {"Ti": 0.082, "V": 0.084, "F": 0.124}, "rms_displacement_along_one_axis_at_0_K_Å": {"Ti": 0.039, "V": 0.041, "F": 0.066}, "rms_displacement_by_axis_at_298_K_Å": {"Ti": {"c": 0.077, "perpendicular to c": 0.085}, "V": {"c": 0.079, "perpendicular to c": 0.086}, "F": {"c": 0.122, "perpendicular to c": 0.124}}}, "structure": {"cell": {"a": 5.308, "c": 13.62}, "sites": [["Ti", "3a", 0, 0, 0], ["V", "3b", 0, 0, 0.5], ["F", "18f", 0.0127, 0.421, 0.7468]], "relaxed_in": "r²SCAN+U (U = 1.4 eV on Ti and 1 eV on V)", "starting_structure": "a calculated one from the Alexandria database"}, "ground_state": {"method": "r²SCAN+U", "program": "dft", "energy_above_hull_meV_per_atom": 0, "magnetic_order": "ferromagnetic"}, "notes_on_the_results": {"notes": ["The zone's boundary is listed only where a wave doubles the cell. The softest mode there has 49% of its kinetic energy on F, 27% on V and 24% on Ti. F moves furthest.", "The forces are those of its calculated ferromagnetic order at 0 K."]}, "run_times": {"this_property": ["r²SCAN+U single point, 43 runs (spin-polarised): from 14 s (8 atoms, 8×8×8 k-mesh) to 2.3 min (16 atoms, 256 k-points) on 16 vCPUs, summing to 47 min.", "PBEsol+U single point, 2 runs (8 atoms, spin-polarised): 19 s (98 k-points) and 35 s (400 k-points) on 4 vCPUs (Intel Xeon).", "PBEsol+U relaxation, 2 runs (8 atoms, spin-polarised): 11 s (7×7×7 k-mesh, 2 steps) and 16 s (196 k-points, 13 steps) on 16 vCPUs (Intel Xeon).", "PBEsol+U relaxation (8 atoms, 162 k-points, spin-polarised, 2 steps): 19 s on 4 vCPUs (Intel Xeon).", "PBEsol+U single point with band energies (8 atoms, 7×7×7 k-mesh, bands at 174 k-points, spin-polarised): 17 s on 16 vCPUs (Intel Xeon).", "PBEsol+U single point with band energies (8 atoms, 7×7×7 k-mesh, bands at 19 k-points, spin-polarised): 38 s on 4 vCPUs (Intel Xeon).", "PBEsol+U DFPT permittivity and Born charges with their ground state (8 atoms, 6×6×6 k-mesh, further k-points of its own for the field's response, spin-polarised): 49 s on 16 vCPUs (Intel Xeon).", "phonopy, phonon spectrum and thermal properties from given force constants (8 atoms): 5 s on 4 vCPUs (AMD EPYC).", "phonopy, phonon density of states from given force constants (8 atoms): 3 s on 4 vCPUs (AMD EPYC).", "phonopy, phonon dispersion from given force constants (8 atoms): 2 s on 4 vCPUs (AMD EPYC).", "Together these used 13 vCPU-hours."]}}